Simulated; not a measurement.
{"formula": "Cu2In2Hf3Se8", "space_group": "C2/m", "property": "refractive index and optical absorption", "method": {"name": "r²SCAN by independent particles, moved to HSE06's gap, without excitons, local fields, phonons or spin–orbit coupling", "program": "dft", "known_error": "In our tests on 54 crystals with direct gaps over 1.2 eV, it missed the refractive index measured below the gap by 3% on average, while Abbe numbers were about a quarter too high, and absorption near the edge was often only half the measured."}, "notes": ["The onsets share the error of HSE06's gap. In our tests on nine compounds of Cu with an early transition metal, HSE06 was usually too wide, by 0.3 eV on average, and in two such oxides of Ag it was within 0.25.", "Coordinates of k are in the reciprocal axes of the conventional cell.", "The remaining notes are on the crystal's structure and ground state.", "r²SCAN puts Cu's and Ag's filled d levels too high, so such a compound's gap is typically 0.6 to 1.1 eV too narrow, and can close."], "caution": "Some of these results are doubtful; see the notes after them.", "structure": {"cell": {"a": 14.643, "b": 3.802, "c": 14.287, "beta": 113.23}, "sites": [["Cu", "4i", 0.4539, 0, 0.8021], ["In", "4i", 0.1614, 0, 0.7911], ["Hf", "2a", 0, 0, 0], ["Hf", "4i", 0.158, 0, 0.378], ["Se", "4i", 0.148, 0, 0.1881], ["Se", "4i", 0.2007, 0, 0.5807], ["Se", "4i", 0.3951, 0, 0.0468], ["Se", "4i", 0.4778, 0, 0.6452]], "relaxed_in": "r²SCAN", "starting_structure": "a calculated one from the Open Quantum Materials Database"}, "values": {"refractive_index_at_long_wavelengths": 3.18, "electronic_permittivity": 10.1, "refractive_index_at_589_nm": 3.67, "refractive_index_at_589_nm_by_polarisation": {"at 7° from a": 3.39, "along b": 3.72, "nearly perpendicular to the ab plane": 3.88}, "birefringence_at_long_wavelengths": 0.216, "birefringence_at_589_nm": 0.485, "abbe_number": null, "onset_of_direct_absorption_at_1_per_μm_eV": 1.43, "onset_above_band_gap_eV": 0.19, "onset_of_direct_absorption_at_10_per_μm_eV": 2.39, "direct_absorption_at_589_nm_per_μm": 7.6, "efficiency_of_an_ideal_solar_cell_0.5_μm_thick_by_direct_absorption_percent": 27.7}, "ground_state": {"method": "r²SCAN", "program": "dft", "energy_above_hull_meV_per_atom": 51, "magnetic_order": "none"}, "notes_on_the_results": {"notes": ["Every transition is moved up by 0.42 eV, which makes the least direct gap 1.32 eV, as in HSE06. The band gap in HSE06 is 1.25 eV, and without phonons nothing is absorbed between the two.", "The transition across r²SCAN's least direct gap, at a point near k = (0.67, 0, −0.33), is weak: its Kane energy 2|p|²/m is 0.02 eV, as a mean over polarisations. The first transition at that point whose mean Kane energy is 1 eV or more lies 0.88 eV higher.", "Some polarisation reaches 1 per μm at 1.42 eV, and at 1.53 eV all of them do, a spread of 0.11 eV. The first polarisation lies along b and the last nearly perpendicular to the bc plane, 90° apart.", "Up to 8 eV, the mean ε₂, smoothed by 0.1 eV, has peaks of 16 at 3.0 eV and 9.3 at 5.1 eV.", "Light of 589 nm lies above the direct gap, so the index there is the real part of a complex one, which we haven't tested and which can change fast with the wavelength. The mean index rises by 0.6694 from 656 to 486 nm, for an Abbe number of 4.0, which doesn't count, since the crystal absorbs at or near those wavelengths.", "Sunlight (AM1.5G) offers 37.7 mA/cm² above the band gap of 1.25 eV, of which a film 500 nm thick on a mirror, with no reflection at its front, absorbs 31.8 by direct transitions. With only the radiative loss of a perfect absorber with that gap, a film's efficiency would be 27.7%.", "Spin–orbit coupling, which is left out, narrows the least direct gap by 0.06 eV, and may move the onsets by as much."]}, "run_times": {"this_property": ["HSE06 single point with band energies (15 atoms, 48 k-points, bands at 5 k-points): 1.7 min on 16 vCPUs (Intel Xeon).", "HSE06 single point (15 atoms, 48 k-points): 59 s on 16 vCPUs (Intel Xeon).", "r²SCAN single point with independent-particle optics (15 atoms, 120 k-points, 60-point k-mesh for the optics, 218 bands, k·p interpolation between the k-points): 56 s on 16 vCPUs (Intel Xeon).", "r²SCAN single point with independent-particle optics (15 atoms, 120 k-points, 1 k-point for the optics, 38 empty bands): 26 s on 16 vCPUs (Intel Xeon).", "Together these used 65 vCPU-minutes."]}}